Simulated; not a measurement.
{"formula": "Pd5Pt2", "space_group": "C2/m", "property": "orbital make-up of the electronic states", "method": {"name": "r²SCAN, with Löwdin's projections of the states", "program": "our DFT code", "known_error": "In our tests on 61 crystals, our DFT code and VASP agreed within 0.05 eV on a centre and 1 point on a share nine times in ten, but another choice of orbitals often changes a share by 10 to 60% of itself, and typically moves a centre by 0.1 eV, or by 0.3 for an early metal's d and 0.7 for a metal's p."}, "notes": ["Our DFT code projects the states on free atoms' orbitals, made orthogonal by Löwdin's method, and our own script averages over energy, so counts and shares are approximate.", "A shell's centre is the mean energy of the middle 80% of its filled states, over all its element's atoms, and its marks are the means around their 10% and 90% points. Its count includes its share of the bonds, so a formally empty shell has one too.", "Energies are from the Fermi level, and states are counted down to −12 eV. A shell may have gaps between its marks, so its centre is a mean and needn't be a level. Weight in a distant band can pull a mark far out, and the centre too.", "Densities of states are of both spins, and are converged to about 5%, except beside narrow peaks and in dips. Those at the Fermi level are averaged over about 0.1 eV, so beside a steep edge they take in its tail.", "The rest of the states lies in shells that aren't named, such as most elements' outer s, or in no orbital, as between the atoms. Most metals' empty p shells aren't projected on, so their neighbours' counts and shares take in part of that weight.", "These states are calculated without spin–orbit coupling, which would split Pt 5d.", "The remaining notes are on the crystal's structure and ground state.", "The magnetic orders were compared without spin–orbit coupling, which is strong on Pt, and can change which is lowest."], "caution": "The crystal's structure or ground state is in some doubt; see the notes after the results.", "structure": {"cell": {"a": 8.772, "b": 3.915, "c": 6.194, "beta": 98.08}, "sites": [["Pd", "2a", 0, 0, 0], ["Pd", "4i", 0.144, 0, 0.4278], ["Pd", "4i", 0.4295, 0, 0.2861], ["Pt", "4i", 0.2847, 0, 0.858]], "relaxed_in": "r²SCAN", "starting_structure": "a calculated one from the Alexandria database"}, "values": {"filled_shells": {"Pd 4d": {"electrons_per_atom": 9.2, "centre_eV": -2.7, "lower_mark_eV": -5.0, "upper_mark_eV": -0.6}, "Pt 5d": {"electrons_per_atom": 8.9, "centre_eV": -3.09, "lower_mark_eV": -5.3, "upper_mark_eV": -0.6}}, "states_at_the_fermi_level_per_eV_per_atom": 1.41, "mean_states_per_eV_per_atom_in_ranges_from_the_fermi_level": {"−1.5 to 0 eV": 1.63, "−0.3 to 0 eV": 1.61, "0 to 0.3 eV": 1.15, "0 to 1.5 eV": 0.51}, "shares_at_the_fermi_level_percent": {"Pd 4d": 65, "Pt 5d": 30, "the rest": 5}, "states_at_the_fermi_level_per_eV_per_atom_of_its_element": {"Pd 4d": 1.29, "Pt 5d": 1.46}}, "ground_state": {"method": "r²SCAN", "program": "our DFT code", "energy_above_hull_meV_per_atom": 8, "magnetic_order": "ferromagnetic"}, "notes_on_the_results": {"notes": ["Within 1.5 eV of the Fermi level the density of states, per eV and atom and averaged over about 0.1 eV, is highest (1.93) at −0.40 eV. Within 1.5 eV of the Fermi level it is lowest (0.23) at +1.15 eV.", "The remaining notes are on the crystal's structure and ground state.", "DFT often gives a metal weak moments that the real one lacks, so this one's may not be real.", "Spin–orbit coupling takes the ground state's largest spin moment from 0.48 to 0.19 μB."]}, "run_times": {"this_property": ["Our DFT code, r²SCAN single point with density of states (7 atoms, 600 k-points, 3,564-point k-mesh for the density of states, spin-polarised): 76 s on 16 vCPUs (AMD EPYC)."]}}